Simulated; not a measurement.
{"formula": "SrWO4", "space_group": "I4_1/a", "property": "shifts of the vibrations at Γ with pressure", "method": {"name": "harmonic modes at Γ, from force constants by perturbation theory in r²SCAN, in cells with 2% less and more volume, with the shape and atoms relaxed", "program": "The DFT code, with our own scripts for the modes and their slopes", "known_error": "In our tests on 14 insulators without moments, half of 62 measured slopes, all under 10 cm⁻¹ per GPa, were met within 0.4, and nine in ten within 1.1."}, "notes": ["A Grüneisen parameter is −d ln ν/d ln V, and a slope is that times the frequency over the bulk modulus, both at zero pressure and 0 K.", "In our tests, two codes' Grüneisen parameters differed by up to 0.15 for lines above 170 cm⁻¹, and mostly by up to 0.4 for those from 90 to 150, and none under 90 was compared. For a line near 90 cm⁻¹ that pressure softens fast, they were −5.9 and −4.4.", "Polar modes are taken at their transverse frequencies.", "The values leave out spin–orbit coupling.", "The remaining notes are on the crystal's structure and ground state.", "In a wide-gap oxide of Ti, V, Nb, Ta, Mo or W, the gap in r²SCAN is typically 0 to 15% below the measured edge of absorption, by our tests."], "values": {"highest_mode_slope_cm-1_per_GPa": 3.1, "highest_mode_gruneisen_parameter": 0.24, "least_gruneisen_parameter_of_modes_from_50_cm-1": -0.38, "modes": [{"frequency_cm-1": 75, "symmetry": "Bg", "allowed_in": "Raman", "gruneisen_parameter": -0.3, "slope_cm-1_per_GPa": -0.3, "kinetic_energy_and_motion": "W 79%; shifts WO₄ groups"}, {"frequency_cm-1": 195, "symmetry": "Ag", "allowed_in": "Raman", "gruneisen_parameter": 1.71, "slope_cm-1_per_GPa": 4.5, "kinetic_energy_and_motion": "O 100%; turns WO₄ groups"}, {"frequency_cm-1": 240, "symmetry": "Eg", "allowed_in": "Raman", "gruneisen_parameter": 2.18, "slope_cm-1_per_GPa": 7.2, "kinetic_energy_and_motion": "O 92%; turns WO₄ groups"}, {"frequency_cm-1": 252, "symmetry": "Au", "allowed_in": "infrared", "gruneisen_parameter": -0.38, "slope_cm-1_per_GPa": -1.3, "kinetic_energy_and_motion": "O 90%; bends WO₄ groups"}, {"frequency_cm-1": 374, "symmetry": "Bg", "allowed_in": "Raman", "gruneisen_parameter": 0.6, "slope_cm-1_per_GPa": 3.1, "kinetic_energy_and_motion": "O 97%; bends WO₄ groups"}, {"frequency_cm-1": 380, "symmetry": "Eg", "allowed_in": "Raman", "gruneisen_parameter": 0.81, "slope_cm-1_per_GPa": 4.2, "kinetic_energy_and_motion": "O 95%; bends WO₄ groups"}, {"frequency_cm-1": 802, "symmetry": "Eg", "allowed_in": "Raman", "gruneisen_parameter": 0.32, "slope_cm-1_per_GPa": 3.5, "kinetic_energy_and_motion": "O 88%; stretches W–O antisymmetrically"}, {"frequency_cm-1": 840, "symmetry": "Bg", "allowed_in": "Raman", "gruneisen_parameter": 0.22, "slope_cm-1_per_GPa": 2.6, "kinetic_energy_and_motion": "O 87%; stretches W–O antisymmetrically"}, {"frequency_cm-1": 931, "symmetry": "Ag", "allowed_in": "Raman", "gruneisen_parameter": 0.2, "slope_cm-1_per_GPa": 2.6, "kinetic_energy_and_motion": "O 100%; stretches W–O symmetrically"}, {"frequency_cm-1": 933, "symmetry": "Bu", "allowed_in": "neither Raman nor infrared", "gruneisen_parameter": 0.24, "slope_cm-1_per_GPa": 3.1, "kinetic_energy_and_motion": "O 100%; stretches W–O symmetrically"}], "other_modes_as_cm-1_and_gruneisen_parameter": [[103, 1.4], [133, 2.3], [134, 0.2], [142, 2.4], [153, 2.3], [164, 2.4], [241, 0.42], [306, 0.75], [335, 0.87], [335, 0.63], [408, 0.86], [412, 1.09], [800, 0.25], [808, 0.26]], "bulk_modulus_GPa": 73, "percent_change_of_axes_for_1_percent_of_volume": {"a": 0.28, "c": 0.43}}, "measured": ["The measured highest Raman-active phonon that isn't an LO mode is 921 cm⁻¹, by Raman scattering, on a single crystal (Frank et al., Crystals, 2019).", "A measured frequency includes anharmonicity, which a harmonic one leaves out, and a mode that the measurement doesn't see can lie higher.", "Measured: bulk modulus 63 GPa (scheelite, powder, ADXRD in diamond-anvil cell)."], "structure": {"origin_choice": 2, "cell": {"a": 5.431, "c": 11.936}, "sites": [["Sr", "4a", 0, 0.25, 0.125], ["W", "4b", 0, 0.25, 0.625], ["O", "16f", 0.1411, 0.015, 0.7076]], "relaxed_in": "r²SCAN", "starting_structure": "a calculated one from the Materials Project"}, "ground_state": {"method": "r²SCAN", "program": "dft", "energy_above_hull_meV_per_atom": 0, "magnetic_order": "none"}, "notes_on_the_results": {"notes": ["This crystal's measured slopes, matched by symmetry and frequency, are as quoted by Manjón et al. (arXiv:cond-mat/0605647). A measured slope is often that of a straight line over several GPa, which can differ much from the slope at zero pressure, and from one experiment to another.", "A separate calculation of its harmonic spectrum, by frozen waves, found no imaginary mode at its own wavevectors."]}, "run_times": {"this_property": ["r²SCAN relaxation in a fixed cell, 7 runs (12 atoms, 200 k-points): from 3 s (1 step) to 14 s (3 steps) on 16 vCPUs, summing to 56 s.", "r²SCAN DFPT Γ-point phonons with their ground state, 3 runs (12 atoms, 75 k-points): 55 s to 1.7 min each on 16 vCPUs, summing to 4.3 min.", "Together these used 83 vCPU-minutes."]}}